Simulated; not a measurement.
{"series": "a molecule that passivates one dangling bond and frees an H atom (at H187, a dangling bond on C, backed by three Si) in a stack of SiO₂ on the polar faces of 4H-SiC, by the molecule", "what_changes": "the molecule", "about": "These values are gathered from the members' own records, and the series may have further members that aren't given here. A pair of members is compared in the methods that have both. The methods disagree on it if two put it in opposite orders, each by more than any stated margin, and it's otherwise too close to tell if one is within that margin. Signs are counted likewise. A percentage is null where the mean size is within the margin. Agreement between methods doesn't show that they're right.", "quantities": [{"quantity": "the barrier from the start, in eV", "methods_and_checks": ["Plane-wave PAW DFT, with waves that fade out about a cutoff of 510 eV and end at 561, the one k-point (¼, ¼, ¼) and 0.01 eV of Gaussian smearing. A learned potential proposed each route, and r²SCAN and HSE06 each relaxed its ends and its elastic band, unless a member's note says otherwise. The other hybrids are single points on HSE06's path, and the other functionals on r²SCAN's. Each member has its own lowest route, so the partner atoms can differ, as well as what the series changes. A route has a start and an end. Each is this route's own local minimum, with the reactants or the products side by side, and their lowest form can lie well under it. A site alone was relaxed once from the clean stack's structure, with no search for lower forms. Against 10 measured activation energies of H₂'s reaction with dangling bonds and of the H's loss, with zero-point terms, HSE06 was 0.35 eV off on average (16% of their size). That missed our marks, but beat predicting no change between like cases. The others' mean misses were: HISS 0.36 eV (17%), r²SCAN 0.39 eV (18%). At the Si and Ge of a channel, its barriers counted from H₂ in the gas were on average 0.33 eV too low (21%), and its energies to free an H atom 0.48 eV too high (18%). Some of the measured barriers count from H₂ dissolved in the oxide, which could move that first error by 0.1 eV (6%) either way. Those are all in Si, SiGe, SiC or SiO₂, and no other material's, passivant's or step's energy was checked."], "members": [{"member": "HF", "HSE06": 2.86, "HISS": 3.12, "LC-ωPBE": 3.07, "r²SCAN": 2.71, "r²SCAN+rVV10": 2.67, "RPBE": 2.56}, {"member": "H₂", "note": "In r²SCAN another route's end, with the products placed otherwise, lies 0.22 eV under this one's, so the barrier from there is that much higher.", "HSE06": 0.15, "HISS": 0.25, "LC-ωPBE": 0.2, "r²SCAN": 0.16, "r²SCAN+rVV10": 0.15, "RPBE": 0.12}, {"member": "H₂O", "HSE06": 2.43, "HISS": 2.69, "LC-ωPBE": 2.65, "r²SCAN": 2.35, "r²SCAN+rVV10": 2.32, "RPBE": 2.21}, {"member": "NH₃", "HSE06": 1.88, "HISS": 2.07, "LC-ωPBE": 2.03, "r²SCAN": 1.87, "r²SCAN+rVV10": 1.84, "RPBE": 1.72}], "agreement": {"margin": 0.05, "all methods": {"on_each_member's_sign": {"agree": 4, "disagree": 0}, "on_each_pair's_order": {"agree": 6, "disagree": 0}}, "HISS against HSE06": {"on_each_member's_sign": {"agree": 4, "disagree": 0}, "on_each_pair's_order": {"agree": 6, "disagree": 0}, "mean_difference": 0.202, "mean_absolute_difference_as_percent_of_the_mean_size": 11.1, "mean_absolute_difference_in_changes_between_members_as_percent_of_their_mean_size": 6.3}, "LC-ωPBE against HSE06": {"on_each_member's_sign": {"agree": 4, "disagree": 0}, "on_each_pair's_order": {"agree": 6, "disagree": 0}, "mean_difference": 0.157, "mean_absolute_difference_as_percent_of_the_mean_size": 8.6, "mean_absolute_difference_in_changes_between_members_as_percent_of_their_mean_size": 6.6}, "r²SCAN against HSE06": {"on_each_member's_sign": {"agree": 4, "disagree": 0}, "on_each_pair's_order": {"agree": 6, "disagree": 0}, "mean_difference": -0.0575, "mean_absolute_difference_as_percent_of_the_mean_size": 3.4, "mean_absolute_difference_in_changes_between_members_as_percent_of_their_mean_size": 6.3}, "r²SCAN+rVV10 against HSE06": {"on_each_member's_sign": {"agree": 4, "disagree": 0}, "on_each_pair's_order": {"agree": 6, "disagree": 0}, "mean_difference": -0.085, "mean_absolute_difference_as_percent_of_the_mean_size": 4.6, "mean_absolute_difference_in_changes_between_members_as_percent_of_their_mean_size": 7.4}, "RPBE against HSE06": {"on_each_member's_sign": {"agree": 4, "disagree": 0}, "on_each_pair's_order": {"agree": 6, "disagree": 0}, "mean_difference": -0.177, "mean_absolute_difference_as_percent_of_the_mean_size": 9.7, "mean_absolute_difference_in_changes_between_members_as_percent_of_their_mean_size": 10.0}}}, {"quantity": "the reverse barrier, in eV", "methods_and_checks": ["Plane-wave PAW DFT, with waves that fade out about a cutoff of 510 eV and end at 561, the one k-point (¼, ¼, ¼) and 0.01 eV of Gaussian smearing. A learned potential proposed each route, and r²SCAN and HSE06 each relaxed its ends and its elastic band, unless a member's note says otherwise. The other hybrids are single points on HSE06's path, and the other functionals on r²SCAN's. Each member has its own lowest route, so the partner atoms can differ, as well as what the series changes. A route has a start and an end. Each is this route's own local minimum, with the reactants or the products side by side, and their lowest form can lie well under it. A site alone was relaxed once from the clean stack's structure, with no search for lower forms. Against 10 measured activation energies of H₂'s reaction with dangling bonds and of the H's loss, with zero-point terms, HSE06 was 0.35 eV off on average (16% of their size). That missed our marks, but beat predicting no change between like cases. The others' mean misses were: HISS 0.36 eV (17%), r²SCAN 0.39 eV (18%). At the Si and Ge of a channel, its barriers counted from H₂ in the gas were on average 0.33 eV too low (21%), and its energies to free an H atom 0.48 eV too high (18%). Some of the measured barriers count from H₂ dissolved in the oxide, which could move that first error by 0.1 eV (6%) either way. Those are all in Si, SiGe, SiC or SiO₂, and no other material's, passivant's or step's energy was checked."], "members": [{"member": "HF", "HSE06": 0.92, "HISS": 1.09, "LC-ωPBE": 1.19, "r²SCAN": 0.73, "r²SCAN+rVV10": 0.73, "RPBE": 0.75}, {"member": "H₂", "note": "In r²SCAN another route's end, with the products placed otherwise, lies 0.22 eV under this one's, so the barrier from there is that much higher.", "HSE06": 0.15, "HISS": 0.25, "LC-ωPBE": 0.28, "r²SCAN": 0.1, "r²SCAN+rVV10": 0.11, "RPBE": 0.01}, {"member": "H₂O", "HSE06": 0.87, "HISS": 1.04, "LC-ωPBE": 1.11, "r²SCAN": 0.7, "r²SCAN+rVV10": 0.7, "RPBE": 0.72}, {"member": "NH₃", "HSE06": 0.82, "HISS": 1.0, "LC-ωPBE": 1.09, "r²SCAN": 0.7, "r²SCAN+rVV10": 0.71, "RPBE": 0.67}], "agreement": {"margin": 0.05, "all methods": {"on_each_member's_sign": {"agree": 3, "disagree": 0, "too_close_to_tell": 1}, "on_each_pair's_order": {"agree": 3, "disagree": 0, "too_close_to_tell": 3}}, "HISS against HSE06": {"on_each_member's_sign": {"agree": 4, "disagree": 0}, "on_each_pair's_order": {"agree": 4, "disagree": 0, "too_close_to_tell": 2}, "mean_difference": 0.155, "mean_absolute_difference_as_percent_of_the_mean_size": 22.5, "mean_absolute_difference_in_changes_between_members_as_percent_of_their_mean_size": 10.2}, "LC-ωPBE against HSE06": {"on_each_member's_sign": {"agree": 4, "disagree": 0}, "on_each_pair's_order": {"agree": 4, "disagree": 0, "too_close_to_tell": 2}, "mean_difference": 0.228, "mean_absolute_difference_as_percent_of_the_mean_size": 33.0, "mean_absolute_difference_in_changes_between_members_as_percent_of_their_mean_size": 19.1}, "r²SCAN against HSE06": {"on_each_member's_sign": {"agree": 4, "disagree": 0}, "on_each_pair's_order": {"agree": 3, "disagree": 0, "too_close_to_tell": 3}, "mean_difference": -0.133, "mean_absolute_difference_as_percent_of_the_mean_size": 19.2, "mean_absolute_difference_in_changes_between_members_as_percent_of_their_mean_size": 19.9}, "r²SCAN+rVV10 against HSE06": {"on_each_member's_sign": {"agree": 4, "disagree": 0}, "on_each_pair's_order": {"agree": 3, "disagree": 0, "too_close_to_tell": 3}, "mean_difference": -0.128, "mean_absolute_difference_as_percent_of_the_mean_size": 18.5, "mean_absolute_difference_in_changes_between_members_as_percent_of_their_mean_size": 21.6}, "RPBE against HSE06": {"on_each_member's_sign": {"agree": 3, "disagree": 0, "too_close_to_tell": 1}, "on_each_pair's_order": {"agree": 4, "disagree": 0, "too_close_to_tell": 2}, "mean_difference": -0.152, "mean_absolute_difference_as_percent_of_the_mean_size": 22.1, "mean_absolute_difference_in_changes_between_members_as_percent_of_their_mean_size": 3.8}}}, {"quantity": "the reaction energy, in eV", "methods_and_checks": ["Plane-wave PAW DFT, with waves that fade out about a cutoff of 510 eV and end at 561, the one k-point (¼, ¼, ¼) and 0.01 eV of Gaussian smearing. A learned potential proposed each route, and r²SCAN and HSE06 each relaxed its ends and its elastic band, unless a member's note says otherwise. The other hybrids are single points on HSE06's path, and the other functionals on r²SCAN's. Each member has its own lowest route, so the partner atoms can differ, as well as what the series changes. A route has a start and an end. Each is this route's own local minimum, with the reactants or the products side by side, and their lowest form can lie well under it. A site alone was relaxed once from the clean stack's structure, with no search for lower forms. Against 10 measured activation energies of H₂'s reaction with dangling bonds and of the H's loss, with zero-point terms, HSE06 was 0.35 eV off on average (16% of their size). That missed our marks, but beat predicting no change between like cases. The others' mean misses were: HISS 0.36 eV (17%), r²SCAN 0.39 eV (18%). At the Si and Ge of a channel, its barriers counted from H₂ in the gas were on average 0.33 eV too low (21%), and its energies to free an H atom 0.48 eV too high (18%). Some of the measured barriers count from H₂ dissolved in the oxide, which could move that first error by 0.1 eV (6%) either way. Those are all in Si, SiGe, SiC or SiO₂, and no other material's, passivant's or step's energy was checked."], "members": [{"member": "HF", "HSE06": 1.94, "HISS": 2.03, "LC-ωPBE": 1.88, "r²SCAN": 1.98, "r²SCAN+rVV10": 1.95, "RPBE": 1.81}, {"member": "H₂", "note": "In r²SCAN another route's end, with the products placed otherwise, lies 0.22 eV under this one's, so the barrier from there is that much higher.", "HSE06": 0.0, "HISS": 0.0, "LC-ωPBE": -0.08, "r²SCAN": 0.06, "r²SCAN+rVV10": 0.04, "RPBE": 0.11}, {"member": "H₂O", "HSE06": 1.56, "HISS": 1.65, "LC-ωPBE": 1.53, "r²SCAN": 1.66, "r²SCAN+rVV10": 1.62, "RPBE": 1.49}, {"member": "NH₃", "HSE06": 1.06, "HISS": 1.07, "LC-ωPBE": 0.94, "r²SCAN": 1.17, "r²SCAN+rVV10": 1.13, "RPBE": 1.05}], "agreement": {"margin": 0.05, "all methods": {"on_each_member's_sign": {"agree": 3, "disagree": 1}, "on_each_pair's_order": {"agree": 6, "disagree": 0}}, "HISS against HSE06": {"on_each_member's_sign": {"agree": 3, "disagree": 0, "too_close_to_tell": 1}, "on_each_pair's_order": {"agree": 6, "disagree": 0}, "mean_difference": 0.0475, "mean_absolute_difference_as_percent_of_the_mean_size": 4.2, "mean_absolute_difference_in_changes_between_members_as_percent_of_their_mean_size": 5.5}, "LC-ωPBE against HSE06": {"on_each_member's_sign": {"agree": 3, "disagree": 0, "too_close_to_tell": 1}, "on_each_pair's_order": {"agree": 6, "disagree": 0}, "mean_difference": -0.0725, "mean_absolute_difference_as_percent_of_the_mean_size": 6.4, "mean_absolute_difference_in_changes_between_members_as_percent_of_their_mean_size": 4.6}, "r²SCAN against HSE06": {"on_each_member's_sign": {"agree": 3, "disagree": 0, "too_close_to_tell": 1}, "on_each_pair's_order": {"agree": 6, "disagree": 0}, "mean_difference": 0.0775, "mean_absolute_difference_as_percent_of_the_mean_size": 6.8, "mean_absolute_difference_in_changes_between_members_as_percent_of_their_mean_size": 4.0}, "r²SCAN+rVV10 against HSE06": {"on_each_member's_sign": {"agree": 3, "disagree": 0, "too_close_to_tell": 1}, "on_each_pair's_order": {"agree": 6, "disagree": 0}, "mean_difference": 0.045, "mean_absolute_difference_as_percent_of_the_mean_size": 3.9, "mean_absolute_difference_in_changes_between_members_as_percent_of_their_mean_size": 3.2}, "RPBE against HSE06": {"on_each_member's_sign": {"agree": 3, "disagree": 0, "too_close_to_tell": 1}, "on_each_pair's_order": {"agree": 6, "disagree": 0}, "mean_difference": -0.025, "mean_absolute_difference_as_percent_of_the_mean_size": 7.0, "mean_absolute_difference_in_changes_between_members_as_percent_of_their_mean_size": 12.3}}}, {"quantity": "the top's height over the separated reactants, with the site neutral, any molecule in the gas and any carrier at the band edge of 4H-SiC, in eV", "methods_and_checks": ["Plane-wave PAW DFT, with waves that fade out about a cutoff of 510 eV and end at 561, the one k-point (¼, ¼, ¼) and 0.01 eV of Gaussian smearing. A learned potential proposed each route, and r²SCAN and HSE06 each relaxed its ends and its elastic band, unless a member's note says otherwise. The other hybrids are single points on HSE06's path, and the other functionals on r²SCAN's. Each member has its own lowest route, so the partner atoms can differ, as well as what the series changes. A route has a start and an end. Each is this route's own local minimum, with the reactants or the products side by side, and their lowest form can lie well under it. A site alone was relaxed once from the clean stack's structure, with no search for lower forms. Against 10 measured activation energies of H₂'s reaction with dangling bonds and of the H's loss, with zero-point terms, HSE06 was 0.35 eV off on average (16% of their size). That missed our marks, but beat predicting no change between like cases. The others' mean misses were: HISS 0.36 eV (17%), r²SCAN 0.39 eV (18%). At the Si and Ge of a channel, its barriers counted from H₂ in the gas were on average 0.33 eV too low (21%), and its energies to free an H atom 0.48 eV too high (18%). Some of the measured barriers count from H₂ dissolved in the oxide, which could move that first error by 0.1 eV (6%) either way. Those are all in Si, SiGe, SiC or SiO₂, and no other material's, passivant's or step's energy was checked."], "members": [{"member": "HF", "HSE06": 3.13, "HISS": 3.3, "LC-ωPBE": 3.34, "r²SCAN": 2.78, "r²SCAN+rVV10": 2.56, "RPBE": 3.34}, {"member": "H₂", "note": "In r²SCAN another route's end, with the products placed otherwise, lies 0.22 eV under this one's, so the barrier from there is that much higher.", "HSE06": 0.57, "HISS": 0.62, "LC-ωPBE": 0.64, "r²SCAN": 0.51, "r²SCAN+rVV10": 0.39, "RPBE": 0.87}, {"member": "H₂O", "HSE06": 3.01, "HISS": 3.16, "LC-ωPBE": 3.18, "r²SCAN": 2.67, "r²SCAN+rVV10": 2.39, "RPBE": 3.38}, {"member": "NH₃", "HSE06": 2.97, "HISS": 3.1, "LC-ωPBE": 3.13, "r²SCAN": 2.71, "r²SCAN+rVV10": 2.38, "RPBE": 3.5}], "agreement": {"margin": 0.05, "all methods": {"on_each_member's_sign": {"agree": 4, "disagree": 0}, "on_each_pair's_order": {"agree": 3, "disagree": 2, "too_close_to_tell": 1}}, "HISS against HSE06": {"on_each_member's_sign": {"agree": 4, "disagree": 0}, "on_each_pair's_order": {"agree": 5, "disagree": 0, "too_close_to_tell": 1}, "mean_difference": 0.125, "mean_absolute_difference_as_percent_of_the_mean_size": 5.2, "mean_absolute_difference_in_changes_between_members_as_percent_of_their_mean_size": 4.9}, "LC-ωPBE against HSE06": {"on_each_member's_sign": {"agree": 4, "disagree": 0}, "on_each_pair's_order": {"agree": 5, "disagree": 0, "too_close_to_tell": 1}, "mean_difference": 0.153, "mean_absolute_difference_as_percent_of_the_mean_size": 6.3, "mean_absolute_difference_in_changes_between_members_as_percent_of_their_mean_size": 5.6}, "r²SCAN against HSE06": {"on_each_member's_sign": {"agree": 4, "disagree": 0}, "on_each_pair's_order": {"agree": 5, "disagree": 0, "too_close_to_tell": 1}, "mean_difference": -0.253, "mean_absolute_difference_as_percent_of_the_mean_size": 10.4, "mean_absolute_difference_in_changes_between_members_as_percent_of_their_mean_size": 12.3}, "r²SCAN+rVV10 against HSE06": {"on_each_member's_sign": {"agree": 4, "disagree": 0}, "on_each_pair's_order": {"agree": 5, "disagree": 0, "too_close_to_tell": 1}, "mean_difference": -0.49, "mean_absolute_difference_as_percent_of_the_mean_size": 20.2, "mean_absolute_difference_in_changes_between_members_as_percent_of_their_mean_size": 17.4}, "RPBE against HSE06": {"on_each_member's_sign": {"agree": 4, "disagree": 0}, "on_each_pair's_order": {"agree": 3, "disagree": 1, "too_close_to_tell": 2}, "mean_difference": 0.352, "mean_absolute_difference_as_percent_of_the_mean_size": 14.6, "mean_absolute_difference_in_changes_between_members_as_percent_of_their_mean_size": 13.3}}}, {"quantity": "the reaction energy between the separated reactants and products, in eV", "methods_and_checks": ["Plane-wave PAW DFT, with waves that fade out about a cutoff of 510 eV and end at 561, the one k-point (¼, ¼, ¼) and 0.01 eV of Gaussian smearing. A learned potential proposed each route, and r²SCAN and HSE06 each relaxed its ends and its elastic band, unless a member's note says otherwise. The other hybrids are single points on HSE06's path, and the other functionals on r²SCAN's. Each member has its own lowest route, so the partner atoms can differ, as well as what the series changes. A route has a start and an end. Each is this route's own local minimum, with the reactants or the products side by side, and their lowest form can lie well under it. A site alone was relaxed once from the clean stack's structure, with no search for lower forms. Against 10 measured activation energies of H₂'s reaction with dangling bonds and of the H's loss, with zero-point terms, HSE06 was 0.35 eV off on average (16% of their size). That missed our marks, but beat predicting no change between like cases. The others' mean misses were: HISS 0.36 eV (17%), r²SCAN 0.39 eV (18%). At the Si and Ge of a channel, its barriers counted from H₂ in the gas were on average 0.33 eV too low (21%), and its energies to free an H atom 0.48 eV too high (18%). Some of the measured barriers count from H₂ dissolved in the oxide, which could move that first error by 0.1 eV (6%) either way. Those are all in Si, SiGe, SiC or SiO₂, and no other material's, passivant's or step's energy was checked."], "members": [{"member": "HF", "HSE06": 2.13, "HISS": 2.15, "LC-ωPBE": 2.08, "r²SCAN": 2.11, "r²SCAN+rVV10": 1.98, "RPBE": 2.37}, {"member": "H₂", "note": "In r²SCAN another route's end, with the products placed otherwise, lies 0.22 eV under this one's, so the barrier from there is that much higher.", "HSE06": 0.07, "HISS": 0.05, "LC-ωPBE": -0.02, "r²SCAN": 0.25, "r²SCAN+rVV10": 0.21, "RPBE": 0.33}], "agreement": {"margin": 0.05, "all methods": {"on_each_member's_sign": {"agree": 1, "disagree": 0, "too_close_to_tell": 1}, "on_each_pair's_order": {"agree": 1, "disagree": 0}}, "HISS against HSE06": {"on_each_member's_sign": {"agree": 1, "disagree": 0, "too_close_to_tell": 1}, "on_each_pair's_order": {"agree": 1, "disagree": 0}, "mean_difference": 0.0, "mean_absolute_difference_as_percent_of_the_mean_size": 1.8, "mean_absolute_difference_in_changes_between_members_as_percent_of_their_mean_size": 1.9}, "LC-ωPBE against HSE06": {"on_each_member's_sign": {"agree": 1, "disagree": 0, "too_close_to_tell": 1}, "on_each_pair's_order": {"agree": 1, "disagree": 0}, "mean_difference": -0.07, "mean_absolute_difference_as_percent_of_the_mean_size": 6.4, "mean_absolute_difference_in_changes_between_members_as_percent_of_their_mean_size": 1.9}, "r²SCAN against HSE06": {"on_each_member's_sign": {"agree": 2, "disagree": 0}, "on_each_pair's_order": {"agree": 1, "disagree": 0}, "mean_difference": 0.08, "mean_absolute_difference_as_percent_of_the_mean_size": 9.1, "mean_absolute_difference_in_changes_between_members_as_percent_of_their_mean_size": 9.7}, "r²SCAN+rVV10 against HSE06": {"on_each_member's_sign": {"agree": 2, "disagree": 0}, "on_each_pair's_order": {"agree": 1, "disagree": 0}, "mean_difference": -0.005, "mean_absolute_difference_as_percent_of_the_mean_size": 13.2, "mean_absolute_difference_in_changes_between_members_as_percent_of_their_mean_size": 14.1}, "RPBE against HSE06": {"on_each_member's_sign": {"agree": 2, "disagree": 0}, "on_each_pair's_order": {"agree": 1, "disagree": 0}, "mean_difference": 0.25, "mean_absolute_difference_as_percent_of_the_mean_size": 22.7, "mean_absolute_difference_in_changes_between_members_as_percent_of_their_mean_size": 1.0}}}]}